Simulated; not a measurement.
{"formula": "Ca2PbO4", "space_group": "Pbam", "property": "band gap", "method": {"name": "HSE06, without phonons or spin–orbit coupling, but for the values that name the coupling", "program": "dft", "known_error": "In our tests on 150 semiconductors to which it gave 1 to 4 eV, HSE06 missed the measured gap by 0.3 eV on average, and was up to about 1 eV too narrow in ionic ones."}, "notes": ["The change that spin–orbit coupling makes to the gap is from HSE06 made self-consistent with it.", "Coordinates of k are in the reciprocal axes of the conventional cell."], "values": {"band_gap_eV": 2.75, "gap_type": "indirect", "valence_top_at": "zone-boundary point k = (0, 0, 0.5)", "conduction_bottom_at": "Γ", "least_direct_gap_eV": 3.02, "least_direct_gap_at": "Γ", "band_gap_with_spin_orbit_eV": 2.76, "least_direct_gap_with_spin_orbit_eV": 3.03}, "measured": ["The measured optical gap is 2.94 eV, from a Tauc plot, at an unstated temperature, by diffuse reflectance, on a powder, taken here to be of the form with space group Pbam (Xiong et al., arXiv:2102.01154, 2021).", "A measured optical gap includes the effect of vibrations, which usually narrow it, by as much as 1 eV in the widest gaps. The exciton's binding lowers it too, and only some calculations include that. It can lie above a calculated one where the gap is indirect or forbidden, or where it is read from a Tauc plot, which depends on the kind of transition that is assumed.", "Measured: band gap 2.94 eV (orthorhombic, powder)."], "structure": {"cell": {"a": 5.833, "b": 9.781, "c": 3.387}, "sites": [["Ca", "4g", 0.0723, 0.3184, 0], ["Pb", "2b", 0, 0, 0.5], ["O", "4g", 0.2397, 0.0479, 0], ["O", "4h", 0.1399, 0.7995, 0.5]], "relaxed_in": "r²SCAN", "starting_structure": "a measured one from the Crystallography Open Database"}, "ground_state": {"method": "r²SCAN", "program": "dft", "energy_above_hull_meV_per_atom": 0, "band_gap_eV": 1.96, "band_gap_with_spin_orbit_eV": 1.97, "magnetic_order": "none"}, "run_times": {"this_property": ["HSE06 single point with band energies, 2 runs (14 atoms, bands at 1 k-point): 11 s (30 k-points) and 25 s (48 k-points) on 16 vCPUs (Intel Xeon).", "HSE06+SOC single point with band energies (14 atoms, 30 k-points, bands at 1 k-point): 66 s on 16 vCPUs (AMD EPYC).", "Together these used 27 vCPU-minutes."]}}